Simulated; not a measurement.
{"formula": "TbVB4", "space_group": "Pbam", "property": "surface energy and work function", "of": {"face": "(0 1 0)", "termination": "2 B, with Tb at 0.43 Å beneath it as cut"}, "method": {"name": "r²SCAN on a slab", "program": "our DFT code", "known_error": "In our r²SCAN tests, work functions were 0.2 eV too low on average and up to 0.7 (37 faces of 16 crystals), and five elements' mean surface energies within 21% of measurement; compounds' are untested."}, "notes": ["The surface stress is rough: in our test on one face of a metal, it went from 0.8 to 1.9 N/m with the mesh and the thickness.", "The cut breaks 38.6 Tb–B (2.66 to 2.74 Å), 9.6 B–B (1.84 Å), 9.6 Tb–Tb (3.78 Å) and 9.6 Tb–V (3.09 Å) bonds per nm², for the two new faces together.", "The slab is bare and stoichiometric. A learned potential (PET-OMat) chose its cut and starting positions, from which r²SCAN relaxed it. A reconstruction may have been missed, and no other thickness was tried.", "The remaining notes are on the crystal's structure and ground state.", "Tb is calculated as trivalent, with its 4f electrons held in the core, so their moment and levels are left out. Its PAW file is pslibrary's, regenerated with an added f projector that was set by agreement with VASP."], "structure": {"cell": {"a": 6.011, "b": 11.636, "c": 3.45}, "sites": [["Tb", "4g", 0.1238, 0.1515, 0], ["V", "4g", 0.1264, 0.4175, 0], ["B", "4h", 0.0235, 0.6915, 0.5], ["B", "4h", 0.1143, 0.5471, 0.5], ["B", "4h", 0.1368, 0.9674, 0.5], ["B", "4h", 0.2153, 0.8148, 0.5]], "relaxed_in": "r²SCAN", "starting_structure": "a calculated one from the Materials Project", "slab": {"atoms": 24, "thickness_A": 11.6, "surface_cell": {"a": 3.45, "b": 6.01, "gamma": 90.0}}}, "values": {"surface_energy_J_per_m2": 2.79, "work_function_eV": 4.12, "tensile_surface_stress_averaged_over_directions_N_per_m": -0.4, "outer_atoms_move_out_from_slab_middle_A": {"B": -0.14}}, "ground_state": {"method": "r²SCAN", "program": "our DFT code", "energy_above_hull_meV_per_atom": 0, "magnetic_order_without_4f_moments": "none"}, "run_times": {"this_property": ["The learned potential PET-OMat, first guess at the structure, which DFT may not use (24 atoms): 9 s on 4 vCPUs (AMD EPYC).", "The learned potential PET-OMat, screening and relaxations of candidate slabs, 4 runs: from 83 s (at most 112 atoms, 1 face) to 3.9 min (at most 112 atoms, 12 faces) on 16 vCPUs, summing to 8.8 min.", "Our DFT code, r²SCAN relaxation in a fixed cell, 3 runs (cell with vacuum, 6 steps): from 24 s (24 atoms, 66 k-points) to 81 s (120 atoms, 12 k-points) on 16 vCPUs (AMD EPYC), summing to 2.7 min.", "Our DFT code, r²SCAN single point, 6 runs: from 21 s (24 atoms, 880 k-points) to 2.1 min (120 atoms, 30 k-points, cell with vacuum) on 16 vCPUs (AMD EPYC), summing to 4.9 min.", "Together these used 4.4 vCPU-hours.", "These runs were for 3 cuts of its faces together."]}}